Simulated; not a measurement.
{"material": "amorphous SiO₂/largely crystalline HfO₂ with an oxide layer of 75% Dy and 25% Gd", "family": "dipole layers between amorphous silica and largely crystalline hafnia", "design": {"dopant": "Gd", "codopant": "Dy", "share": 75}, "added_cations_1e14_per_cm2": {"Dy": 5.44, "Gd": 1.81}, "method": "Learned potentials made this structure. NEP89 quenched the two films, and PET-MAD relaxed them, and then, with every mass set to 25 u, melted the middle of the stack at 5000 K, held it at 3200 K for 4.5 ps, cooled it to 1400 K in 9 ps and then to 100 K, and relaxed it. r²SCAN in VASP at 420 eV (PAW, Γ point, dipole correction) then relaxed it for up to 12 steps, towards 0.12 eV/Å. Atoms tagged 0 stayed where the potentials put them, and those tagged 2 moved as one body. A threshold shift is the vacuum step of a blank, which is the same stack with a layer of HfO₂, less this stack's. The learned potential is poor for open 4f shells, so it melted Y in place of Dy, and only the DFT relaxation tells the two apart. There Dy is trivalent, with its 4f electrons held in the core, so their levels are left out of the gap. The learned potential is poor for open 4f shells, so it melted Y in place of Gd, and only the DFT relaxation tells the two apart. There Gd is trivalent, with its 4f electrons held in the core, so their levels are left out of the gap. Our DFT code has no PAW file of Eu, Gd or Yb with 4f in the core, so VASP calculated these cells. The undoped ones are our DFT code's.", "check_against_measurements": "This method missed its check: for six elements, differences between mean shifts were 0.32 V off, where 0.25 was allowed and predicting no change gives 0.44. That supports a large change's direction, and not its size. The other quantities are unchecked. Measured with Dy alone, in other stacks: about −0.25 V from a 1 nm cap, of which an unknown share reached the interface (Van Elshocht et al., Journal of Vacuum Science and Technology B 27, 209, 2009). Measured with Gd alone, in other stacks: about −0.35 V from a cap of unknown dose, though +0.11 V without the gate's silicon overlayer (Caraveo-Frescas et al., Applied Physics Letters, 2012).", "limits": "There is no silicon channel, gate metal or fixed charge, and the layer was put at the interface by hand. The potentials have no explicit long-range electrostatics. PET-MAD's energies favour large dipoles more than r²SCAN's do, so it probably exaggerates differences between layers. The slab's free faces can set its gap. The melt's height is fixed by an assumed volume for each oxide, which the added thickness mostly repeats.", "note": "This is one small glass. Its step scatters from glass to glass by 0.6 to 1.2 V, depending on the layer, so only the mean of many is a prediction. A state's shares are of its weight inside VASP's PAW spheres, and another division would give other shares.", "caution": "Some of these results are doubtful; see the notes after them.", "zero_of_the_shifts": "The blank only adds HfO₂ to HfO₂, which should shift nothing, yet its vacuum step lies 0.26 ± 0.05 V from that of the stack with no layer, for an unknown cause. So the zero of these shifts is unsure by about that much, and those from the blank were mostly more negative than the measured ones.", "threshold_shift_of_all_cells_V": {"mean": -0.451, "standard_error": 0.075, "cells": 128, "mean_from_the_stack_with_no_layer": -0.186}, "r2SCAN": {"vacuum_step_hafnia_less_silica_eV": -1.267, "slab_gap_eV": 4.241, "highest_filled_state_shares": {"O": 0.92, "Si": 0.0, "Hf": 0.03, "Dy": 0.04, "Gd": 0.01}, "lowest_empty_state_shares": {"O": 0.13, "Si": 0.0, "Hf": 0.85, "Dy": 0.01, "Gd": 0.0}, "threshold_shift_V": -0.524, "largest_force_left_eV_per_angstrom": 0.585, "dopants": {"Dy": {"effective_coordination_number": 5.3, "oxygen_bond_angstrom": 2.275, "share_of_its_oxygens_on_Si": 0.34, "share_of_its_oxygens_on_Hf": 0.66}, "Gd": {"effective_coordination_number": 5.61, "oxygen_bond_angstrom": 2.3, "share_of_its_oxygens_on_Si": 0.55, "share_of_its_oxygens_on_Hf": 0.36}}, "Si_O_Si_bridges": 43, "oxygens_on_one_Si": 10, "O_O_bonds": 0}, "structure_from_the_learned_potentials": {"cell_angstrom": [10.5, 10.5, 29.0], "elements": "O O Si O Si O Si O O O O Si O Si O O Si O O O O O O Si O O O O Si O O O Si Si Si O O Si O O Si O Si O O Si Si O O Si O Si Si O Si Si O O O O O O O O O O O Si O O Si Si Hf O O Hf O Hf Hf O O O O O O Hf O Hf O O O O O Hf Hf O Hf Hf O O Hf Hf O O Hf Hf Hf O O Hf O Hf O O O O O O Hf Hf O O O Hf O Hf O O O O O O O O O O O O Hf O O O Hf Hf O O O Dy Dy O O O Dy O O Dy Gd O Gd O O O Dy Dy", "tags": "11100011000100101010111111001111011110100100110001010000101110011011010122222211221222221121222212211121121121211122221212121121112111112112112111111111111111111111", "positions_angstrom": [[6.732, 2.544, 10.345], [3.008, 5.378, 10.091], [1.55, 5.774, 10.636], [10.055, 2.446, 9.049], [4.059, 4.326, 6.099], [10.076, 6.903, 7.89], [5.336, 8.271, 13.181], [6.223, 10.486, 10.833], [9.13, 8.247, 6.012], [6.52, 6.773, 7.853], [8.006, 0.011, 5.944], [4.913, 9.578, 10.621], [5.602, 4.932, 6.033], [1.937, 6.441, 5.791], [1.208, 7.179, 9.834], [5.473, 0.71, 6.681], [8.143, 5.232, 12.112], [7.048, 4.171, 8.085], [9.24, 4.482, 13.022], [9.766, 10.467, 7.797], [8.696, 0.721, 10.351], [5.34, 8.281, 9.741], [3.766, 0.115, 10.163], [3.211, 1.501, 9.531], [5.422, 4.889, 9.746], [9.246, 9.221, 12.354], [3.003, 5.303, 5.253], [2.064, 6.485, 7.416], [7.279, 1.177, 11.06], [6.704, 5.057, 12.851], [3.999, 2.886, 9.72], [8.816, 6.691, 12.034], [3.913, 1.186, 6.525], [8.235, 8.181, 11.721], [6.796, 4.031, 9.69], [4.336, 9.038, 12.091], [4.787, 6.764, 13.349], [9.46, 9.825, 6.307], [7.95, 4.756, 10.579], [7.665, 1.368, 8.138], [1.809, 9.397, 6.048], [7.909, 8.017, 10.09], [6.841, 5.403, 7.03], [6.835, 9.361, 8.057], [6.816, 8.314, 12.574], [0.533, 2.854, 10.285], [6.793, 7.977, 8.912], [0.389, 10.054, 5.523], [3.007, 0.001, 5.816], [3.67, 3.03, 14.485], [3.948, 2.685, 5.806], [3.955, 4.431, 9.203], [1.074, 7.456, 8.251], [0.328, 6.162, 5.486], [9.141, 1.09, 8.813], [9.542, 6.713, 6.364], [0.514, 2.375, 14.413], [3.537, 4.511, 7.579], [6.45, 6.303, 15.266], [7.418, 1.366, 12.666], [0.678, 4.453, 10.15], [3.166, 1.264, 7.971], [1.465, 8.93, 7.611], [0.215, 2.527, 11.887], [1.371, 6.007, 12.199], [2.218, 7.992, 5.286], [2.705, 2.98, 13.137], [5.728, 5.599, 14.025], [8.254, 5.712, 6.25], [1.758, 1.821, 10.135], [6.946, 0.243, 7.187], [1.342, 2.073, 13.032], [9.743, 8.765, 23.31], [2.74, 2.268, 21.741], [7.988, 4.672, 23.737], [7.992, 0.857, 22.222], [9.738, 2.27, 21.738], [4.49, 0.857, 22.225], [5.202, 8.631, 16.953], [8.327, 8.86, 19.145], [2.74, 7.515, 21.725], [0.991, 9.909, 23.742], [9.553, 6.415, 18.084], [7.994, 9.914, 23.743], [9.742, 4.988, 21.922], [6.242, 8.766, 23.314], [6.24, 10.242, 21.932], [0.993, 6.103, 22.205], [4.425, 1.605, 14.61], [10.016, 3.354, 17.662], [4.488, 9.913, 23.747], [4.094, 0.837, 20.102], [9.746, 7.516, 21.722], [2.742, 3.521, 23.323], [6.241, 3.524, 23.318], [7.989, 2.228, 23.694], [2.833, 2.847, 19.686], [9.74, 3.522, 23.32], [9.743, 10.242, 21.926], [6.156, 4.503, 17.526], [8.479, 10.199, 17.399], [7.862, 3.494, 17.003], [4.493, 2.226, 23.698], [2.683, 4.454, 18.456], [6.536, 7.879, 19.66], [0.992, 0.856, 22.22], [9.991, 7.714, 19.512], [8.826, 4.982, 16.015], [0.991, 7.467, 23.68], [9.73, 2.168, 19.534], [0.992, 4.666, 23.738], [0.651, 5.012, 18.397], [5.057, 6.322, 19.878], [9.136, 7.28, 14.597], [6.241, 4.989, 21.917], [7.994, 7.473, 23.676], [6.237, 2.268, 21.738], [2.743, 4.986, 21.924], [2.531, 10.292, 19.26], [7.992, 6.106, 22.203], [9.518, 8.66, 16.655], [4.493, 4.67, 23.739], [7.793, 6.229, 20.11], [2.741, 8.764, 23.313], [1.014, 0.819, 20.149], [8.247, 6.821, 16.319], [0.987, 2.223, 23.695], [5.636, 9.475, 18.813], [1.423, 7.965, 14.613], [10.006, 0.846, 17.976], [6.243, 7.519, 21.724], [3.729, 7.303, 16.376], [6.832, 9.542, 16.249], [1.463, 6.122, 16.828], [0.763, 6.188, 20.04], [7.873, 3.378, 19.22], [4.495, 7.472, 23.676], [2.505, 1.518, 18.181], [6.287, 4.743, 19.533], [2.741, 10.24, 21.929], [8.143, 0.924, 20.123], [4.852, 3.338, 19.683], [4.492, 6.105, 22.203], [1.827, 8.157, 16.714], [3.324, 9.423, 17.568], [7.132, 1.43, 17.379], [7.333, 2.86, 15.174], [2.814, 9.701, 14.013], [1.022, 1.717, 16.513], [4.997, 9.172, 14.517], [1.62, 0.501, 12.92], [2.772, 3.356, 15.804], [6.174, 1.404, 19.394], [4.66, 4.406, 14.508], [1.108, 8.696, 18.718], [3.81, 5.148, 16.774], [8.914, 2.481, 13.772], [8.863, 0.546, 15.288], [6.494, 0.843, 14.981], [6.512, 7.261, 17.7], [0.843, 3.447, 19.838], [1.49, 10.183, 15.762], [0.22, 5.996, 13.968], [9.963, 9.325, 14.458]]}, "structure_after_r2SCAN": {"cell_angstrom": [10.5, 10.5, 29.0], "elements": "O O Si O Si O Si O O O O Si O Si O O Si O O O O O O Si O O O O Si O O O Si Si Si O O Si O O Si O Si O O Si Si O O Si O Si Si O Si Si O O O O O O O O O O O Si O O Si Si Hf O O Hf O Hf Hf O O O O O O Hf O Hf O O O O O Hf Hf O Hf Hf O O Hf Hf O O Hf Hf Hf O O Hf O Hf O O O O O O Hf Hf O O O Hf O Hf O O O O O O O O O O O O Hf O O O Hf Hf O O O Dy Dy O O O Dy O O Dy Gd O Gd O O O Dy Dy", "tags": "11100011000100101010111111001111011110100100110001010000101110011011010122222211221222221121222212211121121121211122221212121121112111112112112111111111111111111111", "positions_angstrom": [[6.829, 2.562, 10.342], [3.067, 5.382, 10.024], [1.626, 5.754, 10.629], [10.055, 2.446, 9.049], [4.059, 4.326, 6.099], [10.076, 6.903, 7.89], [5.305, 7.995, 12.991], [6.193, 10.51, 10.85], [9.13, 8.247, 6.012], [6.52, 6.773, 7.853], [8.006, 0.011, 5.944], [4.908, 9.562, 10.628], [5.602, 4.932, 6.033], [1.937, 6.441, 5.791], [1.213, 7.141, 9.827], [5.473, 0.71, 6.681], [8.379, 5.216, 11.932], [7.048, 4.171, 8.085], [9.597, 4.546, 12.692], [9.766, 10.467, 7.797], [8.696, 0.646, 10.314], [5.348, 8.266, 9.747], [3.756, 0.104, 10.181], [3.233, 1.491, 9.532], [5.463, 4.872, 9.785], [9.203, 9.226, 12.418], [3.003, 5.303, 5.253], [2.064, 6.485, 7.416], [7.312, 1.159, 11.034], [7.073, 4.652, 12.795], [4.063, 2.86, 9.702], [8.678, 6.745, 12.007], [3.913, 1.186, 6.525], [8.202, 8.239, 11.697], [6.849, 4.033, 9.677], [4.299, 8.923, 12.052], [5.032, 6.404, 12.899], [9.46, 9.825, 6.307], [8.079, 4.803, 10.401], [7.665, 1.368, 8.138], [1.809, 9.397, 6.048], [7.922, 8.08, 10.063], [6.841, 5.403, 7.03], [6.835, 9.361, 8.057], [6.777, 8.408, 12.528], [0.546, 2.83, 10.276], [6.793, 7.977, 8.912], [0.389, 10.054, 5.523], [3.007, 0.001, 5.816], [3.845, 2.654, 14.135], [3.948, 2.685, 5.806], [4.005, 4.412, 9.195], [1.074, 7.456, 8.251], [0.328, 6.162, 5.486], [9.141, 1.09, 8.813], [9.542, 6.713, 6.364], [0.515, 2.75, 14.322], [3.537, 4.511, 7.579], [6.514, 6.068, 14.974], [7.499, 1.389, 12.607], [0.73, 4.425, 10.19], [3.166, 1.264, 7.971], [1.465, 8.93, 7.611], [0.169, 2.366, 11.817], [1.603, 5.96, 12.191], [2.218, 7.992, 5.286], [2.733, 2.772, 12.895], [5.875, 5.261, 13.732], [8.254, 5.712, 6.25], [1.786, 1.815, 10.106], [6.946, 0.243, 7.187], [1.259, 2.058, 13.025], [9.774, 8.228, 22.902], [2.77, 1.73, 21.333], [8.019, 4.134, 23.328], [8.022, 0.32, 21.813], [9.768, 1.733, 21.33], [4.521, 0.32, 21.816], [5.441, 8.062, 16.465], [8.418, 8.278, 19.137], [2.77, 6.978, 21.316], [1.022, 9.372, 23.334], [9.596, 5.849, 17.721], [8.025, 9.377, 23.334], [9.772, 4.451, 21.514], [6.272, 8.229, 22.906], [6.27, 9.705, 21.524], [1.023, 5.566, 21.796], [4.49, 1.14, 14.121], [9.947, 2.885, 17.389], [4.518, 9.376, 23.339], [4.068, 0.254, 19.62], [9.777, 6.979, 21.314], [2.772, 2.984, 22.914], [6.271, 2.987, 22.91], [8.02, 1.691, 23.286], [2.782, 2.33, 19.309], [9.77, 2.985, 22.912], [9.773, 9.705, 21.518], [6.222, 4.048, 17.255], [8.279, 9.626, 17.516], [7.834, 2.954, 16.768], [4.523, 1.689, 23.29], [2.673, 3.993, 18.112], [6.603, 7.33, 19.299], [1.022, 0.319, 21.812], [10.148, 7.24, 19.029], [8.764, 4.403, 15.577], [1.022, 6.93, 23.272], [9.729, 1.67, 19.202], [1.022, 4.128, 23.33], [0.699, 4.486, 18.029], [5.072, 5.797, 19.486], [9.524, 6.863, 14.514], [6.272, 4.452, 21.508], [8.024, 6.936, 23.268], [6.267, 1.731, 21.329], [2.774, 4.449, 21.516], [2.523, 9.908, 18.604], [8.022, 5.569, 21.794], [9.455, 8.244, 16.681], [4.523, 4.133, 23.33], [7.771, 5.642, 19.731], [2.771, 8.227, 22.904], [1.105, 0.376, 19.747], [8.401, 6.339, 16.026], [1.017, 1.686, 23.287], [6.069, 9.068, 18.282], [1.737, 7.677, 14.454], [9.903, 0.304, 17.746], [6.274, 6.982, 21.316], [3.948, 6.611, 16.287], [7.113, 9.048, 15.806], [1.419, 5.622, 16.368], [0.819, 5.705, 19.627], [7.834, 2.813, 18.942], [4.525, 6.935, 23.268], [2.399, 1.162, 17.698], [6.293, 4.19, 19.259], [2.772, 9.703, 21.52], [8.127, 0.352, 19.693], [4.811, 2.827, 19.262], [4.522, 5.568, 21.795], [2.144, 7.544, 16.413], [3.634, 8.963, 17.064], [7.14, 0.93, 17.062], [7.08, 2.48, 15.022], [2.969, 9.753, 14.126], [0.665, 1.247, 16.112], [4.937, 8.634, 14.449], [1.443, 0.478, 13.281], [3.071, 2.892, 15.527], [6.128, 0.923, 19.015], [4.842, 4.031, 14.116], [1.33, 8.178, 18.31], [4.121, 4.478, 16.611], [8.821, 2.77, 13.706], [9.18, 0.499, 15.047], [6.788, 0.403, 14.552], [6.746, 6.767, 17.368], [0.839, 2.981, 19.483], [1.486, 9.775, 15.758], [0.676, 5.549, 14.039], [10.108, 9.041, 14.437]]}, "notes_on_the_results": {"known_limit": "Where our DFT code holds a lanthanide's 4f shell in the core, it uses pslibrary's PAW files with an added f projector. That projector was set by agreement with VASP, so a repeat in VASP isn't wholly independent. "}, "run_times": ["melt and quench of 2 cells with the learned potential PET-MAD, 64 runs (164 atoms): 3,601 to 6,739 s each on 4 vCPUs (AMD EPYC).", "r²SCAN relaxation in VASP, 128 runs (164 atoms): 1,107 to 6,938 s each on 16 vCPUs (AMD EPYC, Intel Xeon).", "HSE06 single point in VASP, 4 runs (164 atoms): 1,391 to 2,169 s each on 16 vCPUs (AMD EPYC, Intel Xeon)."]}